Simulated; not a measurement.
{"formula": "Mg3Au5", "space_group": "P4/mmm", "property": "Mössbauer parameters", "of": {"nucleus": "197Au"}, "method": {"name": "r²SCAN", "program": "dft", "known_error": "Those of linear gold(I) were 11 to 38% too small, and those of square-planar gold(III) up to 1.9 mm/s off, most of all where the measured one is near zero."}, "notes": ["Spin–orbit coupling is left out, which can move the gradients at and beside Au. In our tests it moved some heavy elements' by next to nothing, and Bi's in Bi₂Se₃ by over half.", "The line was fitted to shifts from −1.47 to +2.45 mm/s, so one outside that range may be further off."], "caution": "The crystal's structure or ground state is in some doubt; see the notes after the results.", "structure": {"cell": {"a": 3.413, "c": 12.023}, "sites": [["Mg", "1a", 0, 0, 0], ["Mg", "2h", 0.5, 0.5, 0.3692], ["Au", "1b", 0, 0, 0.5], ["Au", "2g", 0, 0, 0.2557], ["Au", "2h", 0.5, 0.5, 0.1195]], "relaxed_in": "r²SCAN", "starting_structure": "a guess, made by putting other elements into another crystal's structure, and relaxing or resizing it with learned potentials"}, "values": {"sites": {"Au1": {"isomer_shift_mm_per_s": null, "quadrupole_splitting_mm_per_s": -2.02, "Vzz_1e21_V_per_m2": -19.0, "asymmetry": 0, "Vzz_axis": "along c (towards a neighbouring Au)"}, "Au2": {"isomer_shift_mm_per_s": null, "quadrupole_splitting_mm_per_s": -1.26, "Vzz_1e21_V_per_m2": -11.8, "asymmetry": 0, "Vzz_axis": "along c (along its bonds to Au and Mg)"}, "Au3": {"isomer_shift_mm_per_s": null, "quadrupole_splitting_mm_per_s": -1.65, "Vzz_1e21_V_per_m2": -15.6, "asymmetry": 0, "Vzz_axis": "along c (along its bonds to Au and Mg)"}}}, "ground_state": {"method": "r²SCAN", "program": "dft", "energy_above_hull_meV_per_atom": 3, "magnetic_order": "none"}, "notes_on_the_results": {"notes": ["The parameters are for atoms at rest. Velocities are for the γ ray of 77.3 keV. The splitting has the sign of eQVzz, for the ground level's tabulated quadrupole moment Q of +547 mb (Stone, IAEA, INDC(NDS)-0833, 2021). A site's number counts its element's sites in the structure's order.", "At Au1 the isomer shift comes out as +4.03 mm/s.", "At Au2 the isomer shift comes out as +2.72 mm/s.", "At Au3 the isomer shift comes out as +2.60 mm/s.", "By Löwdin's projections in the DFT code, Au1's d orbitals hold 9.82 electrons, and dxy + dx²−y² − (dxz + dyz)/2 − dz² is +0.02, with z along the axis of Vzz; Au2's d orbitals hold 9.82 electrons, and dxy + dx²−y² − (dxz + dyz)/2 − dz² is +0.01, with z along the axis of Vzz; Au3's d orbitals hold 9.82 electrons, and dxy + dx²−y² − (dxz + dyz)/2 − dz² is +0.01, with z along the axis of Vzz. These counts move charge from anions to cations, so they compare only between sites with like neighbours, and to about 0.03 electron. A positive imbalance makes Vzz more positive, but uneven p orbitals, which aren't counted, often outweigh it.", "The isomer shift is against a source in Pt, from the density at the nucleus by a straight line that is fitted to the measured shifts of 12 sites. It misses those by nearly a fifth of their range, so the shift isn't given as a value.", "The remaining notes are on the crystal's structure and ground state.", "Learned potentials relaxed some other structures of this formula and put them higher, and DFT didn't calculate them, so one may still be lower."]}, "run_times": {"this_property": ["r²SCAN single point with electric field gradients (8 atoms, 2,890 k-points): 2.0 min on 4 vCPUs (Intel Xeon).", "r²SCAN single point with electric field gradients on a coarser k-mesh as a check (8 atoms, 1,352 k-points): 44 s on 4 vCPUs (Intel Xeon).", "r²SCAN single point (8 atoms, 600 k-points): 18 s on 4 vCPUs (AMD EPYC).", "Together these used 12 vCPU-minutes."]}}